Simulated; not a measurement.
{"film": "amorphous In–Ga–Zn oxide (In:Ga:Zn = 4:2:3)", "defect": "an oxygen vacancy", "method": "Plane-wave PAW DFT in VASP 6.6.1, with the potentials In_d, Ga_d_GW, Zn, O and H, at 450 eV, in a periodic amorphous cell of about 72 metal atoms, made self-consistent at the one k-point (¼, ¼, ¼). Each run begins with a rough one in PBEsol, which in a charged cell gives a BRMIX warning, as it starts from neutral atoms. Every run is a single point at a structure that r²SCAN relaxed in our DFT code, in a cell that a learned potential had quenched. A defect's structure is a minimum from a search about one site. It needn't be the lowest there, nor its charge the stable one. The cell has one defect for about 100 O, and a uniform background cancels any charge. Its O are matched to the perfect film's by the least movement, which also names any vacant site, and a distance from the defect is from the nearest of that site and its H. r²SCAN and LAK are meta-GGAs, and HSE06 is a screened hybrid. A quadrupole coupling, as NMR sees it, is C_Q = eQV_zz/h, where V_zz is the largest principal value in size of the electric field gradient at the nucleus, with the atoms at rest and no spin. η is that tensor's asymmetry, from 0 to 1, and near 1 the sign of C_Q means little. Q is 2.85783 for ²H, −25.58 for ¹⁷O, 772 for ¹¹⁵In, 107 for ⁷¹Ga and 122 for ⁶⁷Zn, in mb (Pyykkö, Mol. Phys. 116, 1328, 2018), the last good to 8%. The cores are frozen, so their polarisation is left out. The atoms described are any H, any hydroxyl's O, the nearest metal to any H on metal and, where electrons are trapped, the nearby metal or pair of metals whose spheres gain most s electrons in r²SCAN. Beside an H, those must also match the metals that hold the electrons in our DFT code. If that leaves no O or no metal, the most changed one is added, which is that within 4 Å whose 1s level the defect moves most, up or down. In, Ga and Zn count as bonded to O within 2.65, 2.35 and 2.5 Å, and to H within 2.45, 2.2 and 2.25, and H to O within 1.3.", "film's_making": "The film is modelled by 6 cubic, periodic and stoichiometric cells of 168 atoms, with no surface and no hydrogen of their own. A learned potential cooled each from a melt, at 10 K/ps from 1,900 to 700 K, at no pressure. 2 more of this film's cells were dropped for beginning to crystallise. r²SCAN relaxed the cells to zero pressure, though a cube keeps a shear stress of about 1 GPa, and aged them: it put a vacancy (neutral, and +2) or a proton at each O, or a hydride beside each metal atom, relaxed, undid that and relaxed again, and kept any form that was over 0.04 eV lower with no O–O or metal–metal bond. A wider search can still find lower ones. A sputtered or ALD film isn't made so, and its structure may differ.", "known_errors": "Against PySCF's r²SCAN with all electrons in 11 small molecules, the gradients at In, Ga and Zn were on average 10 to 12% too small with the usual potentials, and 2 to 4% with semicore ones, which free the next s and p shells. With either they were about 4% too small at O, and 3% too large at H. In four cells of amorphous InGaZnO₄, semicore potentials raised In's by 10%, Ga's by 9% and Zn's by 4%. No value here is corrected for that. In five defects' cells with the usual potentials, a cutoff of 600 eV or four k-points moved an element's in r²SCAN by under 1% on average. No larger cell was tried, and no second code has repeated a film.", "lab_check": "Against seven measured couplings of Zn, Ga and O in crystalline oxides and hydroxides, r²SCAN's median miss was 20%, which misses our bar of 15%, LAK's 20% and HSE06's 18%. r²SCAN's were 20 to 26% too small at three Ga, 43% at the one Zn, and up to 17% too large at three O. With semicore potentials, which we tried afterwards, its median miss was 18%. We found none at In or H, or in a film.", "series": "Quadrupole couplings: oxygen vacancies in amorphous In–Ga–Zn oxide (In:Ga:Zn = 4:2:3)", "cell": {"name": "cell 6, site 136", "atoms_with_no_defect": "In32 Ga16 Zn24 O96", "side_Å": 13.03, "film's_density_g/cm³": 6.04}, "charge": "+2", "metals_about_the_vacant_site_in_the_perfect_film": "InGaZn", "atoms_within_4_Å_of_the_defect_or_described_below,_by_their_numbers_in_this_cell,_xyz_in_Å": "the vacant site: 0.00 0.00 0.00; O 109: 1.62 -1.37 0.55; Zn 71: 0.63 -1.45 -1.51; In 0: 1.56 0.41 1.53; Ga 44: -1.83 0.34 -1.35; O 142: -1.69 1.92 -0.47; O 94: -0.57 -0.32 -2.57; O 106: 1.32 1.77 -1.88; O 113: -0.38 -2.84 -0.70; O 115: -2.80 -0.97 -0.61; O 162: 0.28 1.43 2.82; O 91: -2.61 0.49 1.87; O 140: 2.76 1.70 0.55; Zn 60: 0.77 -3.04 1.09; In 31: -0.14 3.14 -1.16; O 79: 2.40 -1.58 -2.11; In 19: -2.31 -2.76 0.24; Zn 49: -2.94 2.22 1.06; In 28: 3.32 1.50 -1.51; In 13: 0.41 1.34 -3.74", "nuclei": [{"nucleus": "¹⁷O of atom 91", "is": "the most changed O within 4 Å", "neighbours_(and_how_many_O_each_metal_has)": "Zn at 1.91 Å (4 O), Zn at 1.94 Å (4 O), In at 2.01 Å (5 O)", "from_the_defect_Å": 3.25, "in_the_perfect_film": "Ga at 1.86 Å (4 O), Zn at 1.99 Å (4 O), In at 2.12 Å (6 O), Zn at 2.13 Å (4 O)", "moved_from_there_Å": 0.24, "in_the_perfect_film_in_r²SCAN": {"C_Q_MHz": 2.51, "η": 0.96}, "C_Q_MHz": {"r²SCAN": -4.02, "LAK": -3.72, "HSE06": -4.27}, "η": {"r²SCAN": 0.81, "LAK": 0.78, "HSE06": 0.79}}, {"nucleus": "⁶⁷Zn of atom 71", "is": "the most changed metal within 4 Å", "neighbours": "O at 1.87, 1.90, 1.96 and 2.28 Å; nearest metal Zn at 3.01 Å", "from_the_defect_Å": 2.19, "in_the_perfect_film": "O at 1.95, 1.96, 1.97 and 2.01 Å; nearest metal Zn at 3.16 Å", "moved_from_there_Å": 0.31, "in_the_perfect_film_in_r²SCAN": {"C_Q_MHz": 10.7, "η": 0.81}, "C_Q_MHz": {"r²SCAN": 42.1, "LAK": 42.9, "HSE06": 42.5}, "η": {"r²SCAN": 0.5, "LAK": 0.49, "HSE06": 0.53}}], "other_atoms_within_4_Å": {"columns": "the atom (and its neighbours), its distance from the defect in Å, C_Q in MHz in the perfect film in r²SCAN, the same here in r²SCAN, LAK and HSE06, and η here in r²SCAN", "rows": ["O 109 (In2Zn2, was In3Zn) 2.19 1.04 -3.38 -3.16 -3.56 0.79", "In 0 (4 O, was 5 O) 2.22 -122 276 272 294 0.43", "Ga 44 (4 O) 2.30 15.1 24.2 24.4 25.4 0.59", "O 142 (InGaZn, was In2GaZn) 2.60 1.63 4.85 4.53 5.01 0.52", "O 94 (InGaZn2, was In2Zn2) 2.65 2.27 2.63 2.52 2.68 0.82", "O 106 (In3) 2.90 6.24 4.98 4.54 5.31 0.91", "O 113 (InZn3) 2.95 -1.74 1.89 1.76 1.98 0.94", "O 115 (In2Ga) 3.03 4.62 5.20 4.87 5.42 0.49", "O 162 (In2Ga) 3.17 4.15 5.35 4.97 5.59 0.21", "O 140 (In2Zn) 3.29 4.67 4.89 4.48 5.12 0.68", "Zn 60 (4 O) 3.32 -21.0 20.6 21.0 -21.4 1.00", "In 31 (5 O) 3.35 -126 158 155 166 0.69", "O 79 (InGaZn) 3.57 3.45 2.73 2.53 2.92 0.68", "In 19 (5 O) 3.61 168 167 165 175 0.37", "Zn 49 (4 O) 3.83 30.4 -18.1 -18.2 -18.8 0.11", "In 28 (5 O) 3.95 206 -198 -195 -210 0.55", "In 13 (6 O) 3.99 -111 -104 -103 -110 0.72"]}, "run_times": ["r²SCAN ground state, with core levels and field gradients, in VASP, 2 runs (167 to 168 atoms): 496 to 521 s each on 16 vCPUs (AMD EPYC, Intel Xeon).", "LAK ground state, with core levels and field gradients, in VASP (167 atoms): 703 s on 16 vCPUs (Intel Xeon).", "HSE06 ground state, with core levels and field gradients, in VASP (167 atoms): 4,488 s on 16 vCPUs (AMD EPYC)."]}